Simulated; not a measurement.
{"formula": "BaSi2O5", "space_group": "C2/c", "property": "surface energy and band edges", "of": {"face": "(1 0 0)", "termination": "half a plane of O, with half a plane of SiO at 0.17 Å, half a plane of SiO at 0.77 Å, half a plane of O at 0.93 Å and O at 2.34 Å beneath it as cut"}, "method": {"name": "r²SCAN on a slab, with HSE06 for the band edges that are marked so", "program": "dft", "known_error": "In our tests on ten faces, ionisation energies were on average 0.4 eV off in HSE06 and 0.8 in r²SCAN, and up to 1.1 and 1.7 too low (MgO), and seven faces' affinities 0.3 and 0.4 eV off on average, and up to 0.9 and 1.2; the surface energy is untested."}, "notes": ["Those differ slightly, which adds to the error of any difference between the runs, and can by itself fail a check.", "The cut parts groups that share a corner in the crystal, and leaves the bridging O on only one of them. Such a face may bond again in a way that wasn't found, and lie much lower.", "The band edges are the crystal's own, and leave out the face's states in the gap.", "The cut isn't flat, but goes round some atoms.", "The cut breaks 12.6 Ba–O (2.69 to 3.07 Å) and 3.1 Si–O (1.64 Å) bonds per nm², for the two new faces together.", "The slab is bare and stoichiometric. A learned potential (PET-OMat) chose its cut and starting positions, from which r²SCAN relaxed it, with its middle held. A reconstruction may have been missed.", "The remaining notes are on the crystal's structure and ground state.", "The gap in r²SCAN is typically 20 to 30% too narrow, by our tests."], "caution": "Some of these results are doubtful; see the notes after them.", "values": {"surface_energy_J_per_m2": 1.12, "ionisation_energy_eV": 7.72, "electron_affinity_eV": 2.24, "ionisation_energy_hse06_eV": 8.52, "electron_affinity_hse06_eV": 1.95, "gap_at_face_eV": 4.31, "filled_surface_states_above_valence_top_eV": 1.17, "tensile_surface_stress_averaged_over_directions_N_per_m": -0.7, "outer_atoms_move_out_from_slab_middle_A": {"O": -0.7}}, "structure": {"cell": {"a": 23.231, "b": 4.657, "c": 13.655, "beta": 97.53}, "sites": [["Ba", "4a", 0, 0, 0], ["Ba", "8f", 0.1638, 0.4523, 0.4362], ["Si", "8f", 0.0664, 0.1069, 0.7711], ["Si", "8f", 0.1022, 0.4116, 0.1504], ["Si", "8f", 0.237, 0.3758, 0.1795], ["O", "4e", 0, 0.77, 0.25], ["O", "8f", 0.0705, 0.4665, 0.5498], ["O", "8f", 0.0693, 0.1217, 0.1807], ["O", "8f", 0.0864, 0.0064, 0.3789], ["O", "8f", 0.1077, 0.3792, 0.7476], ["O", "8f", 0.1687, 0.322, 0.1355], ["O", "8f", 0.2297, 0.0072, 0.9061], ["O", "8f", 0.2369, 0.4354, 0.7806]], "relaxed_in": "r²SCAN", "starting_structure": "a measured one from the Crystallography Open Database", "slab": {"atoms": 96, "thickness_A": 23.0, "surface_cell": {"a": 4.66, "b": 13.65, "gamma": 90.0}}}, "ground_state": {"method": "r²SCAN", "program": "dft", "energy_above_hull_meV_per_atom": 0, "magnetic_order": "none"}, "notes_on_the_results": {"notes": ["Relaxing moves Si atoms by up to 1.5 Å, so the values are of a face that has rearranged, and may no longer end as it was cut.", "The surface energy isn't converged with thickness: a thinner slab gives 1.23 J/m².", "The gap at the face isn't converged with thickness: a thinner slab's is at most 3.79 eV."]}, "run_times": {"this_property": ["The learned potential PET-OMat, first guess at the structure, which DFT may not use (48 atoms): 16 s on 4 vCPUs (AMD EPYC).", "The learned potential PET-OMat, screening and relaxations of candidate slabs, 4 runs: from 3.1 min (at most 128 atoms, 1 face) to 14 min (at most 200 atoms, 9 faces) on 16 vCPUs (Intel Xeon), summing to 29 min.", "r²SCAN relaxation in a fixed cell, 7 runs (cell with vacuum): from 29 s (48 atoms, 8 k-points, 8 steps) to 6.6 min (144 atoms, 16 k-points, 10 steps) on 16 vCPUs (AMD EPYC), summing to 17 min.", "r²SCAN single point, 12 runs: from 8 s (48 atoms, 3 k-points, cell with vacuum) to 4.5 min (144 atoms, 36 k-points, cell with vacuum) on 16 vCPUs (AMD EPYC), summing to 15 min.", "r²SCAN single point with band energies, 3 runs (cell with vacuum): from 95 s (96 atoms, 10 k-points, bands at 22 k-points) to 6.0 min (144 atoms, 36 k-points, bands at 14 k-points) on 16 vCPUs (AMD EPYC), summing to 11 min.", "r²SCAN single point with band energies (48 atoms, 10 k-points, bands at 1 k-point): 22 s on 4 vCPUs (AMD EPYC).", "HSE06 single point (48 atoms, 10 k-points): 28 s on 32 vCPUs (AMD EPYC).", "HSE06 single point, 2 runs (96 atoms, cell with vacuum): 2.2 h (4 k-points) and 4.8 h (5 k-points) on 32 vCPUs (AMD EPYC).", "HSE06 single point (48 atoms, 3 k-points, cell with vacuum): 6.3 min on 16 vCPUs (AMD EPYC).", "Together these used 245 vCPU-hours.", "These runs were for 3 cuts of its faces together."]}}